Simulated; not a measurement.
{"formula": "NaFeHfS3", "space_group": "P-1", "property": "relaxed structure and formation energy", "method": {"name": "r²SCAN", "program": "dft", "known_error": "On compounds other than oxides and halides in our tests, it missed measured formation enthalpies by 0.06 eV per atom and volumes by 1.6% on average. Its competing phases and elements may have used any of our builds. Put on one zero, their energies agreed within 0.13 meV per atom in nine of ten, but about one magnetic run in fifty ended in another state."}, "notes": ["The values with spin–orbit coupling rest on a further run, with no atom moved and the spins started along c. All the others leave it out.", "The hull is built from a list of measured and predicted phases of these elements, in the same method. Most of those were relaxed by a learned potential and then loosely by DFT, which in a few left the potential's cell as it was.", "In our tests the cohesive energies of 22 transition metals missed by 0.4 eV per atom on average, and a compound carries its elements' errors in proportion.", "A label such as Na1 counts that element's sites, in the structure's order.", "Our list of phases has no other structure of this formula, so none was compared.", "Its gap is called direct or indirect in the zone of the magnetic cell, which is twice as large as the crystal's primitive cell and folds its bands.", "r²SCAN's large moments can open a gap in a chalcogenide or pnictide of Fe, Co or Ni that is really a metal, as FeSe is, though a real gap may also be over twice as wide.", "r²SCAN can choose the wrong magnetic order, or give one to a crystal that really has none.", "r²SCAN puts the magnetic metals Cr, Fe and Co too low in energy beside many of their compounds, so this crystal's energy above the hull may be too high."], "caution": "Some of these results are doubtful; see the notes after them.", "values": {"formation_energy_eV_per_atom": -1.362, "energy_above_hull_meV_per_atom": 41, "cohesive_energy_eV_per_atom": 4.86, "band_gap_eV": 0.29, "gap_is_direct": true, "least_direct_gap_eV": 0.29, "density_g_per_cm3": 4.9, "volume_Å3_per_atom": 19.97, "magnetic_order": "antiferromagnetic", "kind_of_order_is_decided_in_this_method": true, "net_moment_μB_per_formula_unit": 0.0, "formation_energy_with_spin_orbit_eV_per_atom": -1.36, "band_gap_with_spin_orbit_eV": 0.29, "dimensions_of_bonding": 3, "is_polar": false, "nearest_neighbours_Å": {"Fe–S": 2.31, "Hf–S": 2.52, "Na–S": 2.86}, "neighbours": {"Na1 and Na2": "7 S at 2.86 to 3.18 Å", "Fe1": "4 S (2 at 2.31, 1 at 2.32 and 1 at 2.40 Å), 2 Fe at 2.60 and 2.77 Å and 2 Hf at 2.81 and 2.92 Å [FeS₄ tetrahedron, angles 101 to 117°]", "Fe2": "4 S at 2.31 to 2.45 Å, 2 Fe at 2.37 and 2.60 Å and 2 Hf at 2.85 and 3.18 Å [FeS₄ tetrahedron, angles 100 to 120°]", "Hf1 and Hf2": "6 S at 2.52 to 2.68 Å and 2 Fe at 2.81 to 3.18 Å [HfS₆ octahedron, angles 82 to 101°]", "S1 and S6": "3 Fe at 2.31 to 2.45 Å, 1 Hf at 2.56 to 2.57 Å and 2 Na at 3.00 to 3.16 Å", "S2 and S5": "1 Fe at 2.32 Å, 2 Hf at 2.52 to 2.58 Å and 3 Na at 2.94 to 3.18 Å", "S3 and S4": "3 Hf at 2.53 to 2.68 Å and 2 Na at 2.86 to 2.87 Å"}, "shortest_distances_of_other_pairs_Å": {"Na–Fe": 3.49, "Hf–Hf": 3.55, "Na–Na": 3.62, "Na–Hf": 3.91}, "lowest_mixture_of_other_formulas": [{"formula": "Na2HfS3", "space_group": "C2/m", "share_of_atoms": 0.5, "formation_energy_eV_per_atom": -1.72, "structure_is_by_analogy": true}, {"formula": "HfS2", "space_group": "P-3m1", "share_of_atoms": 0.25, "formation_energy_eV_per_atom": -1.804, "structure_is_from": "the Materials Project"}, {"formula": "FeS", "space_group": "P4/nmm", "share_of_atoms": 0.167, "formation_energy_eV_per_atom": -0.55, "structure_is_from": "the Materials Project"}, {"formula": "Fe", "share_of_atoms": 0.083}], "energy_above_that_mixture_meV_per_atom": 41}, "structure": {"cell": {"a": 7.315, "b": 7.813, "c": 9.487, "alpha": 73.84, "beta": 67.85, "gamma": 89.86}, "sites": [["Na", "2i", 0.0048, 0.2893, 0.239], ["Na", "2i", 0.4916, 0.7107, 0.7579], ["Fe", "2i", 0.1853, 0.5939, 0.3999], ["Fe", "2i", 0.345, 0.4175, 0.5913], ["Hf", "2i", 0.0577, 0.8228, 0.1608], ["Hf", "2i", 0.4626, 0.1913, 0.8272], ["S", "2i", 0.1077, 0.2774, 0.5329], ["S", "2i", 0.1889, 0.3954, 0.8597], ["S", "2i", 0.1985, 0.9477, 0.8502], ["S", "2i", 0.3055, 0.0592, 0.1455], ["S", "2i", 0.3081, 0.5998, 0.1349], ["S", "2i", 0.3867, 0.7443, 0.4757]], "relaxed_in": "r²SCAN", "before_relaxation": {"source": "a guess, made by putting other elements into a known structure and scaling its cell", "space_group": "P2_1/m", "cell": {"a": 8.256, "b": 3.517, "c": 8.948, "beta": 114}, "sites": [["Na", "2e", 0.2273, 0.25, 0.2495], ["Fe", "2e", 0.0888, 0.25, 0.6021], ["Hf", "2e", 0.689, 0.25, 0.1606], ["S", "2e", 0.1227, 0.25, 0.861], ["S", "2e", 0.5263, 0.25, 0.8563], ["S", "2e", 0.7885, 0.25, 0.4538]]}}, "notes_on_the_results": {"notes": ["DFT reaches this structure both by itself and after a learned potential has taken the relaxation's first steps. No distortion of lower symmetry was looked for, except any that an order of spins or orbitals brings, so the crystal may be unstable against one.", "The crystal's relaxation began in space group P2_1/m with 12 atoms in the primitive cell, and didn't keep that symmetry.", "Through its 7 S, each Na shares faces with 2 Na, edges with 2 Na, 3 Fe and 4 Hf, and corners with 3 Fe and 6 Hf. Through its 4 S, each Fe shares edges with 3 Na, 2 Fe and 2 Hf, and corners with 3 Na, 2 Fe (Fe–S–Fe 97 to 111°) and 1 Hf. Through its 6 S, each Hf shares edges with 4 Na, 2 Fe and 4 Hf, and corners with 6 Na and 1 Fe.", "The formation energy is relative to bcc Na, ferromagnetic bcc Fe, hcp Hf and orthorhombic S₈.", "Spin–orbit coupling changes the gap by at most a third, and on average narrows the direct gaps by under a third of the least one, so the bands are taken not to be inverted by it. Its band edges weren't searched for again with spin–orbit coupling, so its gap with that may be too wide."]}, "run_times": {"relaxation_and_ground_state": ["The learned potential PET-OMat, first guess at the structure, which DFT may not use (12 atoms): 9 s on 4 vCPUs (Intel Xeon).", "r²SCAN single point, 3 runs (12 atoms): from 21 s (140 k-points, light settings) to 28 s (40 k-points, spin-polarised) on 4 vCPUs (Intel Xeon), summing to 74 s.", "r²SCAN single point, 36 runs (spin-polarised): from 10 s (12 atoms, 144 k-points, light settings) to 1.8 min (48 atoms, 36 k-points, light settings) on 16 vCPUs (Intel Xeon), summing to 20 min.", "r²SCAN relaxation, 11 runs: from 12 s (12 atoms, 60 k-points, spin-polarised, 3 steps) to 12 min (48 atoms, 48 k-points, spin-polarised, 10 steps) on 16 vCPUs (Intel Xeon), summing to 20 min.", "r²SCAN single point with band energies, 4 runs (48 atoms, spin-polarised): from 81 s (18 k-points, bands at 14 k-points) to 5.0 min (48 k-points, bands at 116 k-points) on 16 vCPUs (Intel Xeon), summing to 11 min.", "r²SCAN+SOC single point with band energies (48 atoms, 18 k-points, bands at 14 k-points): 2.8 min on 16 vCPUs (Intel Xeon).", "Together these used 15 vCPU-hours."]}}